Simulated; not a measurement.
{"formula": "CaTiF6", "space_group": "Fm-3m", "property": "point defect", "of": {"defect": "F vacancy"}, "method": {"name": "r²SCAN supercell at one k-point, searched from several starting structures in PBEsol, corrected for its size, and set against HSE06's band edges", "program": "VASP 6.6.1, with our DFT code for the band edges and the permittivity, and pydefect 0.10.1 for the correction", "known_error": "Seven anion vacancies' levels were 0.6 eV from measured ones on average; formation energies were 0.5 eV off for Schottky and Frenkel pairs, nearly all in halides, and a like calculation of neutral oxygen vacancies was 0.8 eV off."}, "notes": ["Charges from +1 to −1 were calculated, in a supercell of 48 atoms whose images lie 10.1 Å apart. There, at one mean-value k-point, away from Γ, VASP relaxed six defect structures with PBEsol, and then, with r²SCAN, the best at each charge that the defect held. A relaxation stops, often at its first step in the second functional, once it is predicted to gain under 4 meV more in the first or 8 meV in the second, and that gain is counted. One that runs out of steps may have up to 50 meV left. The size correction (after Kumagai and Oba) uses a static permittivity of 5.9.", "The remaining notes are on the crystal's structure and ground state.", "A measured crystal that otherwise matches it is reported with a distortion to a lower symmetry, which the calculated one lacks.", "The gap of a halide in r²SCAN is typically 25 to 35% too narrow, by our tests."], "caution": "Some of these results are doubtful; see the notes after them.", "values": {"stable_charges": null, "transition_levels": null, "formation_energy_with_fermi_level_at_valence_band_top_eV": null, "formation_energy_with_fermi_level_in_mid_gap_eV": null}, "structure": {"cell": {"a": 8.241}, "sites": [["Ca", "4a", 0, 0, 0], ["Ti", "4b", 0.5, 0.5, 0.5], ["F", "24e", 0.2731, 0, 0]], "relaxed_in": "r²SCAN", "starting_structure": "a measured one from the Crystallography Open Database"}, "ground_state": {"method": "r²SCAN", "program": "our DFT code", "energy_above_hull_meV_per_atom": 0, "magnetic_order": "none"}, "notes_on_the_results": {"notes": ["The band edges are HSE06's, by our DFT code, 7.1 eV apart. Aligned by the mean electrostatic potential, HSE06's valence-band top lies 1.06 eV below r²SCAN's, and its conduction-band bottom 0.65 eV above r²SCAN's, whose gap is 5.35 eV with the supercell's settings. Unless it is said below, a deep level stays put while those edges move, so its depth changes by that edge's shift.", "The defect's levels aren't settled, since at a charge of 0 and −1 a run didn't finish or didn't settle.", "The study goes on without counting those runs of the defect, so none of the numbers below is settled. That leaves no calculated state at a charge of −1, though one there may be stable. It may lie far lower, so any formation energy below may be far too high, and any charge beyond those that were calculated is a guess. As the Fermi level rises through the gap, the defect's charge goes from +1 to 0. (+1/0) lies 5.84 eV above the valence-band top and 1.23 eV below the conduction-band bottom. A missing state could only deepen the donor level.", "At a charge of +1, its nearest Ti (at first 1.87 Å away) moves about 0.2 Å outwards, and its nearest Ca (at first 2.25 Å away) moves about 0.05 Å outwards. At a charge of 0, with one unpaired electron and 56% of the atoms' spin on one Ti, its nearest Ti (at first 1.87 Å away) moves about 0.2 Å outwards, and its nearest Ca (at first 2.25 Å away) moves about 0.05 Å outwards.", "Formation energy, not settled: −0.73 eV with the Fermi level in mid-gap (−4.26 eV at the valence-band top and 1.58 eV at the conduction-band bottom), under the conditions of growth that favour the defect most, with a chemical potential, counted from the element at 0 K, of −3.98 eV for F, in equilibrium with solid CaF₂ from the Materials Project and solid TiF₃ from the Materials Project. Under the conditions that favour it least, it costs 2.89 eV more. Where the energy is below zero, the defect would form until it had moved the Fermi level.", "At a charge of 0 the defect can capture a hole from the valence-band top, which frees 5.84 eV. Its luminescence isn't settled, since its levels aren't, so these numbers are only for information. The atoms then move, by 1.0 amu^½ Å in mass-weighted distance, and give 0.77 eV to phonons, so the emission peaks at 5.06 eV. Of that relaxation, 0.52 eV is the correction for the cell's size, mostly for the ions' polarisation beyond it. The motion and its forces are only those within the cell. By the forces that set off that motion, the phonons' mean energy is 74 meV, and so the Huang–Rhys factor is 10. That makes the band 0.56 eV wide at half its height in the cold, and 0.60 eV at 300 K. The two states' parabolas cross 8.3 eV up, which is the classical barrier to capture without light. Any error in HSE06's gap passes into these energies.", "At a charge of 0 and −1 at least one starting structure didn't settle, or rearranged the whole cell, and is left out.", "The remaining notes are on the crystal's structure and ground state.", "The crystal's relaxation began in space group R-3m with 8 atoms in the primitive cell, and ended within 0.03 Å of the higher symmetry of space group Fm-3m."]}, "run_times": {"this_property": ["Our DFT code, r²SCAN single point, 2 runs (8 atoms): 6 s (4×4×4 k-mesh) and 7 s (7×7×7 k-mesh) on 4 vCPUs (AMD EPYC).", "Our DFT code, HSE06 single point (8 atoms, 50 k-points): 11 s on 16 vCPUs (AMD EPYC).", "Our DFT code, r²SCAN single point with band energies (8 atoms, 5×5×5 k-mesh, bands at 4 k-points): 7 s on 4 vCPUs (AMD EPYC).", "Our DFT code, r²SCAN DFPT Γ-point phonons, permittivity and Born charges with their ground state (8 atoms, 4×4×4 k-mesh): 3.2 min on 4 vCPUs (AMD EPYC).", "pydefect, finite-size charge corrections, 5 runs: 2 to 3 s each on 4 vCPUs, summing to 13 s.", "Its runs, timed or not, include those on the perfect crystal, and any on an element, but not those behind its hull of competing phases."]}}